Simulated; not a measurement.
{"formula": "C10H10MnN8O6", "space_group": "P-1", "property": "relaxed structure and formation energy", "method": {"name": "r²SCAN+rVV10", "program": "dft", "known_error": "On molecular and organic crystals with hydrogen in our tests, none with a Hubbard U, it put 14 formation energies 0.1 eV per atom below their measured enthalpies, and made volumes 5% too small, on average. Its competing phases and elements may have used any of our builds. Put on one zero, their energies agreed within 0.13 meV per atom in nine of ten, but about one magnetic run in fifty ended in another state."}, "notes": ["The hull is built from a list of measured and predicted phases of these elements, in the same method. Most of those were relaxed by a learned potential and then loosely by DFT, which in a few left the potential's cell as it was.", "In our tests the cohesive energies of 22 transition metals missed by 0.4 eV per atom on average, and a compound carries its elements' errors in proportion.", "The formation energy leaves out zero-point energy, which matters with so much hydrogen, and in our tests those of compounds rich in N–H bonds lay 0.06 to 0.19 eV per atom below their measured enthalpies.", "The cohesive energy is relative to free atoms, and not to free molecules.", "An organic compound can lie far above the hull and still keep, since its bonds change only over high barriers.", "The groups are judged by their atoms' distances, and leave out bonds to metals.", "A label such as C1 counts that element's sites, in the structure's order.", "The formation energy is relative to antiferromagnetic δ-Mn (lower in r²SCAN+rVV10 than its usual form), graphite, O₂ molecules, N₂ molecules and H₂ molecules.", "Our list of phases has no other structure of this formula, so none was compared.", "Without a U, the gap in r²SCAN+rVV10 of a compound with moments on an open d shell can be several times too narrow.", "r²SCAN+rVV10 can choose the wrong magnetic order, or give one to a crystal that really has none."], "caution": "Some of these results are doubtful; see the notes after them.", "values": {"formation_energy_eV_per_atom": -0.459, "energy_above_hull_meV_per_atom": 162, "cohesive_energy_eV_per_atom": 5.01, "band_gap_eV": 2.53, "gap_is_direct": false, "least_direct_gap_eV": 2.61, "density_g_per_cm3": 1.92, "volume_Å3_per_atom": 9.7, "magnetic_order": "ferromagnetic", "kind_of_order_is_decided_in_this_method": false, "net_moment_μB_per_formula_unit": 5.0, "covalent_groups_of_non_metals_per_formula_unit": {"C5H3N4O2": 2, "H2O": 2}, "dimensions_of_bonding": 0, "is_polar": false, "nearest_neighbours_Å": {"O–H": 0.98, "N–H": 1.04, "C–H": 1.08, "C–O": 1.26, "C–N": 1.33, "Mn–O": 2.16}, "neighbours": {"Mn": "4 O (2 at 2.16 and 2 at 2.19 Å) and 2 N at 2.24 Å [MnO₄N₂ octahedron, angles 76 to 104°; 2 more N at 2.93 Å]", "C1 and C2": "1 O at 1.26 Å, 1 C at 1.39 to 1.42 Å and 1 N at 1.39 to 1.40 Å", "C3": "3 N (1 at 1.33, 1 at 1.34 and 1 at 1.35 Å)", "C4": "1 H at 1.08 Å and 2 C at 1.39 and 1.42 Å (C–C–C 123°)", "C5": "1 H at 1.08 Å and 2 N at 1.33 and 1.36 Å (N–C–N 115°)", "O1": "1 C at 1.26 Å and 1 Mn at 2.19 Å (C–O–Mn 116°)", "O2": "1 C at 1.26 Å", "O3": "2 H at 0.98 and 0.99 Å (109° apart) and 1 Mn at 2.16 Å", "N1": "1 H at 1.04 Å and 2 C at 1.34 and 1.39 Å (C–N–C 121°)", "N2": "2 C at 1.35 and 1.40 Å and 1 N at 1.36 Å", "N3": "1 C at 1.33 Å, 1 N at 1.36 Å (C–N–N 102°) and 1 Mn at 2.24 Å", "N4": "2 C at 1.33 and 1.36 Å (103° apart)", "H1": "1 N at 1.04 Å, facing 1 O at 1.69 Å (N–H···O 179°)", "H2 and H5": "1 O at 0.98 to 0.99 Å, facing 1 O at 1.67 to 1.72 Å (O–H···O 162 to 172°)", "H3 and H4": "1 C at 1.08 Å"}, "lowest_mixture_of_other_formulas": [{"formula": "NH4CH2O2N", "space_group": "Ibam", "share_of_atoms": 0.524, "formation_energy_eV_per_atom": -0.731, "structure_is_from": "the Materials Project"}, {"formula": "C", "share_of_atoms": 0.215}, {"formula": "N2", "space_group": "P4_2/mnm", "share_of_atoms": 0.133, "formation_energy_eV_per_atom": -0.047, "structure_is_from": "the Materials Project"}, {"formula": "MnCO3", "space_group": "R-3c", "share_of_atoms": 0.114, "formation_energy_eV_per_atom": -1.782, "structure_is_from": "the Materials Project"}, {"formula": "Mn3O4", "space_group": "I4_1/amd", "share_of_atoms": 0.013, "formation_energy_eV_per_atom": -2.125}], "energy_above_that_mixture_meV_per_atom": 162}, "structure": {"cell": {"a": 4.802, "b": 8.267, "c": 9.191, "alpha": 73.92, "beta": 91.15, "gamma": 76.42}, "sites": [["Mn", "1a", 0, 0, 0], ["C", "2i", 0.1219, 0.2728, 0.1259], ["C", "2i", 0.1276, 0.4472, 0.3028], ["C", "2i", 0.1326, 0.771, 0.6436], ["C", "2i", 0.2074, 0.4034, 0.1685], ["C", "2i", 0.3068, 0.9728, 0.6674], ["O", "2i", 0.1751, 0.2189, 0.011], ["O", "2i", 0.2039, 0.5639, 0.3453], ["O", "2i", 0.365, 0.819, 0.1468], ["N", "2i", 0.0452, 0.6435, 0.6062], ["N", "2i", 0.0512, 0.8085, 0.773], ["N", "2i", 0.1642, 0.9398, 0.7898], ["N", "2i", 0.2947, 0.873, 0.5738], ["H", "2i", 0.1082, 0.612, 0.5075], ["H", "2i", 0.3223, 0.717, 0.2203], ["H", "2i", 0.3393, 0.4758, 0.097], ["H", "2i", 0.4265, 0.0712, 0.6457], ["H", "2i", 0.4641, 0.2196, 0.9032]], "relaxed_in": "r²SCAN+rVV10", "before_relaxation": {"source": "a measured one from the Crystallography Open Database", "space_group": "P-1", "cell": {"a": 4.984, "b": 8.325, "c": 9.227, "alpha": 74.15, "beta": 89.54, "gamma": 76.44}, "sites": [["Mn", "1a", 0, 0, 0], ["C", "2i", 0.1226, 0.2685, 0.1272], ["C", "2i", 0.1244, 0.4434, 0.3024], ["C", "2i", 0.1338, 0.7704, 0.6432], ["C", "2i", 0.2062, 0.3975, 0.1686], ["C", "2i", 0.3032, 0.9709, 0.6649], ["O", "2i", 0.1789, 0.2126, 0.0134], ["O", "2i", 0.199, 0.5587, 0.3438], ["O", "2i", 0.3515, 0.8171, 0.1387], ["N", "2i", 0.0479, 0.6441, 0.6064], ["N", "2i", 0.051, 0.8098, 0.7715], ["N", "2i", 0.1607, 0.9408, 0.7871], ["N", "2i", 0.2942, 0.8704, 0.5719], ["H", "2i", 0.158, 0.629, 0.524], ["H", "2i", 0.337, 0.744, 0.19], ["H", "2i", 0.343, 0.491, 0.124], ["H", "2i", 0.407, 0.083, 0.664], ["H", "2i", 0.465, 0.213, 0.917]]}}, "measured": ["Measured at 298 K: a = 4.984 Å, b = 8.325 Å, c = 9.227 Å, α = 74.15°, β = 89.54° and γ = 76.44° (Polyhedron, 1998; COD 1511774). The relaxed volume is 5.0% smaller. In the measured cell, the relaxed fractional coordinates put every atom but H within 0.11 Å of its measured place, and every H within 0.37 Å. A measured place of H is often rough, above all where it was found with X-rays, which hardly see H and put it too near the atom that it is bonded to."], "notes_on_the_results": {"notes": ["DFT reaches this structure both by itself and after a learned potential has taken the relaxation's first steps. No distortion of lower symmetry was looked for, except any that an order of spins or orbitals brings, so the crystal may be unstable against one.", "Another state ties with parallel spins, which are shown by convention.", "The lowest orders that were compared lie within 1 meV per magnetic atom of each other, so in this method the crystal would order only below about 10 K, if at all, unless other pairs of spins couple more strongly.", "Its volume ends 5% smaller than in the measured structure from which it began. The calculation leaves out thermal and zero-point expansion.", "The strongest bonds, judged by their lengths, form separate MnC₁₀O₆N₈H₁₀ groups, and the shortest contact between those is O–H at 1.67 Å. Between atoms other than H it is O–O at 2.66 Å.", "The magnetic order is undecided, since the lowest states are too close to rank with confidence.", "The gap depends on the order: in r²SCAN+rVV10 and on the same k-points, another state, with opposed spins and no net moment, has a gap that is 0.05 eV wider.", "The band gap is indirect, from the zone-boundary point k = (0, 0.5, 0) to the zone-boundary point k = (0.5, 0.5, 0.5). Both edges of the gap belong to the majority spin. The least direct gap within one spin lies at the zone-boundary point k = (0.5, 0.5, 0.5). Here k is in the reciprocal axes of the conventional cell."]}, "run_times": {"relaxation_and_ground_state": ["The learned potential PET-OMat, first guess at the structure, which DFT may not use (35 atoms): 22 s on 4 vCPUs (AMD EPYC).", "r²SCAN+rVV10 single point, 16 runs (spin-polarised): from 8 s (35 atoms, 48 k-points, light settings) to 48 s (35 atoms, 128 k-points) on 16 vCPUs (AMD EPYC), summing to 4.5 min.", "r²SCAN+rVV10 relaxation, 6 runs (spin-polarised): from 15 s (35 atoms, 36 k-points, 2 steps) to 50 s (35 atoms, 128 k-points, 2 steps) on 16 vCPUs (AMD EPYC), summing to 3.3 min.", "r²SCAN+rVV10 single point with band energies, 3 runs (35 atoms, 128 k-points, spin-polarised): from 24 s (bands at 15 k-points) to 41 s (bands at 138 k-points) on 16 vCPUs (AMD EPYC), summing to 97 s.", "Together these used 2.5 vCPU-hours."]}}